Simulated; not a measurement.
{"formula": "RbSrVSe4", "space_group": "P2_1/m", "property": "effective masses", "method": {"name": "r²SCAN+rVV10 without spin–orbit coupling or phonons, as the bare bands' conductivity masses, averaged over each edge's carriers at 300 K", "program": "The DFT code and BoltzTraP2 26.3.1", "known_error": "In our tests against HSE06 with spin–orbit coupling, r²SCAN's mean masses were 8% off for the electrons of 12 semiconductors and 13% off for the holes of nine, which were mostly too light."}, "notes": ["A carrier's mass is the harmonic mean over directions.", "The distance to the next band is the least at one k-point, among the states within 0.1 eV of the edge.", "Coordinates of k are in the reciprocal axes of the conventional cell.", "The remaining notes are on the crystal's structure and ground state.", "The gap in r²SCAN+rVV10 is typically 20 to 30% too narrow, by our tests."], "values": {"electron_mass_mₑ": 1.8, "electron_masses_by_direction_mₑ": {"along b": 0.93, "at 20° from a": 2.5, "at 20° from the normal to the ab plane": 4.5}, "electron_density_of_states_mass_mₑ": 2.1, "effective_density_of_conduction_states_at_300_K_per_cm3": 7.7e+19, "conduction_bottom_at": "Γ", "distance_to_the_next_conduction_band_eV": 0.14, "hole_mass_mₑ": 1.1, "hole_masses_by_direction_mₑ": {"along b": 0.42, "at 3° from a": 2.8, "at 3° from the normal to the ab plane": 33}, "hole_density_of_states_mass_mₑ": 3.6, "effective_density_of_valence_states_at_300_K_per_cm3": 1.7e+20, "valence_top_at": "near k = (0.39, 0, −0.62)", "distance_to_the_next_valence_band_eV": 0.08}, "structure": {"cell": {"a": 6.818, "b": 6.969, "c": 9.398, "beta": 108.89}, "sites": [["Rb", "2e", 0.2076, 0.25, 0.4238], ["Sr", "2e", 0.2735, 0.25, 0.9589], ["V", "2e", 0.6933, 0.25, 0.8067], ["Se", "2e", 0.8766, 0.25, 0.056], ["Se", "2e", 0.8991, 0.25, 0.6599], ["Se", "4f", 0.477, 0.5071, 0.7558]], "relaxed_in": "r²SCAN+rVV10", "starting_structure": "a calculated one from the Alexandria database"}, "ground_state": {"method": "r²SCAN+rVV10", "program": "dft", "energy_above_hull_meV_per_atom": 0, "magnetic_order": "none"}, "notes_on_the_results": {"notes": ["The valence band comes within 0.02 eV of its top at a point near k = (0.33, 0, 0) too."]}, "run_times": {"this_property": ["r²SCAN+rVV10 single point with band energies, 5 runs (14 atoms, 24 k-points): from 14 s (bands at 48 k-points) to 43 s (bands at 320 k-points) on 16 vCPUs, summing to 2.1 min.", "r²SCAN+rVV10 single point with band energies (14 atoms, 24 k-points, bands at 1 k-point): 17 s on 4 vCPUs (Intel Xeon).", "BoltzTraP2, band interpolation and Boltzmann transport (14 atoms, 8 bands, 446 irreducible k-points): 8 s on 4 vCPUs (AMD EPYC).", "Together these used 36 vCPU-minutes."]}}